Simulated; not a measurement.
{"material": "amorphous SiO₂/largely crystalline HfO₂ with an oxide layer of 75% Ti and 25% Li", "family": "dipole layers between amorphous silica and largely crystalline hafnia", "design": {"dopant": "Li", "codopant": "Ti", "share": 75}, "added_cations_1e14_per_cm2": {"Li": 1.81, "Ti": 5.44}, "method": "Learned potentials made this structure. NEP89 quenched the two films, and PET-MAD relaxed them, and then, with every mass set to 25 u, melted the middle of the stack at 5000 K, held it at 3200 K for 4.5 ps, cooled it to 1400 K in 9 ps and then to 100 K, and relaxed it. r²SCAN at 500 eV (PAW, Γ point, dipole correction) then relaxed it for up to 12 steps, towards 0.12 eV/Å. Atoms tagged 0 stayed where the potentials put them, and those tagged 2 moved as one body. The undoped stacks' and crystalline oxides' values were calculated beforehand in the DFT code, with the same PAW files. A threshold shift is the vacuum step of a blank, which is the same stack with a layer of HfO₂, less this stack's.", "check_against_measurements": "This method missed its check: for six elements, differences between mean shifts were 0.32 V off, where 0.25 was allowed and predicting no change gives 0.44. That supports a large change's direction, and not its size. The other quantities are unchecked. No measured shift was compared for Li. Measured with Ti alone, in other stacks: about +0.25 V for 1 nm of its oxide (Maeng et al., Applied Physics Letters 96, 082905, 2010).", "limits": "There is no silicon channel, gate metal or fixed charge, and the layer was put at the interface by hand. The potentials have no explicit long-range electrostatics. PET-MAD's energies favour large dipoles more than r²SCAN's do, so it probably exaggerates differences between layers. The slab's free faces can set its gap. The melt's height is fixed by an assumed volume for each oxide, which the added thickness mostly repeats.", "note": "This is one small glass. Its step scatters from glass to glass by 0.6 to 1.2 V, depending on the layer, so only the mean of many is a prediction. A state's shares are as the DFT code divides it among the atoms, and another division would give other shares.", "zero_of_the_shifts": "The blank only adds HfO₂ to HfO₂, which should shift nothing, yet its vacuum step lies 0.26 ± 0.05 V from that of the stack with no layer, for an unknown cause. So the zero of these shifts is unsure by about that much, and those from the blank were mostly more negative than the measured ones.", "threshold_shift_of_all_cells_V": {"mean": -0.454, "standard_error": 0.077, "cells": 128, "mean_from_the_stack_with_no_layer": -0.189}, "r2SCAN": {"vacuum_step_hafnia_less_silica_eV": -0.3, "slab_gap_eV": 2.841, "highest_filled_state_shares": {"Si": 0.0, "O": 0.95, "Hf": 0.04, "Ti": 0.0, "Li": 0.0}, "lowest_empty_state_shares": {"Si": 0.02, "O": 0.2, "Hf": 0.0, "Ti": 0.78, "Li": 0.0}, "threshold_shift_V": -1.613, "largest_force_left_eV_per_angstrom": 0.112, "dopants": {"Li": {"effective_coordination_number": 3.01, "oxygen_bond_angstrom": 1.954, "share_of_its_oxygens_on_Si": 0.5, "share_of_its_oxygens_on_Hf": 0.5}, "Ti": {"effective_coordination_number": 4.21, "oxygen_bond_angstrom": 1.85, "share_of_its_oxygens_on_Si": 0.3, "share_of_its_oxygens_on_Hf": 0.57}}, "Si_O_Si_bridges": 44, "oxygens_on_one_Si": 8, "O_O_bonds": 0}, "structure_from_the_learned_potentials": {"cell_angstrom": [10.5, 10.5, 29.0], "elements": "Si Si O O O O Si Si O Si Si Si O O Si O O O O O Si Si Si O Si Si O O Si Si O Si O O O O O Si Si O O O O O O O O O O O Si O Si O O O Si O O O Si O O O O O O O O Si Si O O O O O O O O Hf Hf O Hf Hf O O Hf O O Hf Hf O O O Hf O O O O O O O Hf O O Hf Hf Hf Hf O O Hf Hf O O O Hf Hf O O O O O O Hf O O Hf Hf O O O O Hf O O Hf O O O Hf O Hf O Ti Ti O O O Li O Ti Ti O Ti O O O O O Ti O Li O O", "tags": "010100010111011111010101011000001110111100011011101101011010000110011010122222112222222112211212121211111112222112212221112122121212211111221111111111111111111111111", "positions_angstrom": [[0.085, 1.847, 6.519], [1.024, 8.126, 9.582], [5.733, 1.923, 9.182], [3.783, 1.194, 12.098], [9.48, 2.924, 5.888], [9.494, 8.159, 6.459], [8.336, 3.964, 6.515], [1.05, 8.826, 12.719], [6.788, 7.422, 6.229], [3.158, 2.668, 11.589], [6.906, 1.355, 10.149], [2.639, 9.994, 14.915], [6.843, 3.628, 5.94], [3.883, 6.658, 12.573], [5.029, 7.149, 11.574], [1.573, 2.647, 11.399], [5.525, 8.684, 11.94], [8.055, 8.133, 10.904], [8.656, 5.58, 6.41], [7.641, 9.779, 12.769], [0.212, 9.227, 6.81], [0.237, 3.552, 11.433], [4.4, 2.756, 8.786], [10.115, 3.704, 9.97], [8.275, 7.118, 6.891], [8.712, 6.991, 9.96], [1.322, 8.77, 11.082], [4.267, 8.167, 5.448], [3.259, 9.254, 6.198], [3.869, 7.798, 8.566], [1.657, 8.867, 6.087], [5.261, 3.991, 6.201], [5.255, 1.58, 14.474], [8.324, 5.586, 10.673], [0.729, 7.357, 13.432], [4.216, 2.88, 5.576], [2.504, 9.325, 13.347], [3.885, 1.807, 13.712], [7.763, 5.508, 12.218], [3.771, 3.237, 10.205], [1.594, 2.156, 5.97], [10.28, 0.24, 6.323], [2.362, 7.375, 8.994], [4.682, 7.475, 9.984], [10.332, 9.814, 13.144], [8.092, 7.309, 8.511], [8.4, 1.555, 9.567], [1.268, 9.43, 15.551], [7.014, 1.94, 11.654], [3.715, 9.208, 7.768], [8.107, 2.534, 12.726], [6.306, 6.208, 12.015], [5.203, 6.975, 6.127], [7.542, 4.046, 12.873], [8.313, 3.641, 8.095], [6.652, 10.265, 10.268], [6.987, 9.207, 11.431], [0.012, 2.103, 8.121], [10.32, 7.08, 9.849], [4.516, 6.73, 7.567], [3.172, 1.799, 6.247], [5.078, 5.465, 5.501], [3.427, 1.845, 7.858], [9.646, 2.704, 12.255], [0.53, 5.06, 11.927], [3.462, 0.288, 5.691], [4.916, 3.97, 7.813], [2.686, 1.102, 14.54], [3.549, 3.31, 13.071], [9.313, 2.744, 8.989], [0.084, 5.833, 13.29], [0.502, 9.185, 8.429], [7.933, 4.33, 17.993], [4.21, 4.37, 21.74], [1.733, 2.615, 23.497], [4.542, 6.12, 23.551], [9.792, 2.613, 23.552], [1.734, 6.117, 23.498], [8.955, 6.136, 13.162], [9.146, 6.094, 18.137], [3.1, 9.617, 22.024], [6.982, 9.618, 23.496], [5.687, 7.866, 23.126], [0.436, 4.362, 23.127], [4.21, 0.868, 21.74], [1.682, 7.868, 21.539], [0.435, 7.864, 23.126], [3.59, 6.256, 15.82], [8.039, 0.844, 17.925], [0.438, 0.863, 23.127], [8.35, 9.616, 22.024], [9.088, 8.576, 15.308], [7.681, 6.126, 16.297], [9.462, 0.864, 21.739], [1.534, 0.923, 19.418], [6.932, 7.863, 21.539], [0.294, 9.631, 19.853], [1.733, 9.615, 23.497], [0.106, 8.309, 17.723], [6.984, 6.119, 23.499], [5.501, 9.65, 19.432], [0.267, 2.613, 19.608], [6.523, 4.339, 19.457], [5.431, 6.167, 19.463], [5.526, 2.617, 19.474], [1.47, 7.937, 19.454], [1.428, 4.377, 19.455], [3.099, 6.119, 22.025], [5.685, 0.866, 23.127], [4.542, 9.616, 23.551], [6.98, 2.615, 23.496], [3.996, 9.678, 17.94], [6.969, 8.017, 16.068], [9.793, 6.114, 23.549], [1.682, 4.366, 21.541], [5.496, 7.882, 17.496], [8.349, 2.613, 22.025], [8.35, 6.114, 22.024], [4.54, 2.62, 23.552], [2.842, 9.606, 19.871], [2.732, 2.715, 19.882], [8.063, 8.074, 17.973], [9.46, 4.362, 21.74], [7.188, 2.738, 16.127], [3.1, 2.618, 22.024], [6.932, 0.866, 21.54], [8.004, 9.658, 19.966], [5.685, 4.368, 23.128], [9.402, 2.538, 18.109], [6.93, 4.368, 21.541], [7.987, 6.172, 19.846], [1.682, 0.868, 21.539], [9.461, 7.865, 21.737], [6.569, 7.884, 19.429], [2.86, 0.8, 17.946], [2.79, 6.048, 19.791], [6.632, 0.949, 19.407], [2.344, 4.605, 17.57], [4.211, 7.868, 21.738], [9.792, 9.614, 23.551], [9.351, 9.766, 18.475], [10.361, 4.44, 18.064], [3.891, 6.117, 17.895], [0.218, 6.325, 19.497], [4.588, 6.197, 14.368], [6.366, 1.15, 15.924], [10.461, 6.228, 16.361], [5.797, 7.504, 14.6], [0.679, 4.881, 14.436], [3.882, 9.781, 12.081], [0.04, 0.804, 17.935], [0.788, 4.449, 16.277], [0.187, 8.012, 15.922], [3.879, 9.607, 15.826], [6.673, 4.507, 16.278], [5.66, 4.783, 14.797], [5.466, 0.771, 17.439], [5.341, 4.575, 17.542], [2.848, 7.903, 17.942], [8.064, 2.58, 19.874], [8.721, 10.192, 14.073], [8.289, 1.508, 13.976], [3.963, 2.373, 18.415], [10.413, 2.94, 16.237], [7.225, 10.059, 15.476]]}, "structure_after_r2SCAN": {"cell_angstrom": [10.5, 10.5, 29.0], "elements": "Si Si O O O O Si Si O Si Si Si O O Si O O O O O Si Si Si O Si Si O O Si Si O Si O O O O O Si Si O O O O O O O O O O O Si O Si O O O Si O O O Si O O O O O O O O Si Si O O O O O O O O Hf Hf O Hf Hf O O Hf O O Hf Hf O O O Hf O O O O O O O Hf O O Hf Hf Hf Hf O O Hf Hf O O O Hf Hf O O O O O O Hf O O Hf Hf O O O O Hf O O Hf O O O Hf O Hf O Ti Ti O O O Li O Ti Ti O Ti O O O O O Ti O Li O O", "tags": "010100010111011111010101011000001110111100011011101101011010000110011010122222112222222112211212121211111112222112212221112122121212211111221111111111111111111111111", "positions_angstrom": [[0.085, 1.847, 6.519], [1.028, 8.157, 9.583], [5.733, 1.923, 9.182], [3.704, 1.432, 12.118], [9.48, 2.924, 5.888], [9.494, 8.159, 6.459], [8.336, 3.964, 6.515], [0.87, 9.135, 12.573], [6.788, 7.422, 6.229], [3.073, 2.868, 11.536], [6.917, 1.428, 10.157], [2.231, 10.514, 14.811], [6.843, 3.628, 5.94], [3.659, 6.972, 12.456], [4.92, 7.327, 11.548], [1.483, 2.859, 11.387], [5.434, 8.854, 11.87], [8.03, 8.24, 10.924], [8.656, 5.58, 6.41], [7.45, 9.969, 12.793], [0.212, 9.227, 6.81], [0.144, 3.76, 11.422], [4.4, 2.756, 8.786], [10.066, 3.788, 9.931], [8.275, 7.118, 6.891], [8.679, 7.075, 9.987], [1.296, 8.971, 10.988], [4.267, 8.167, 5.448], [3.259, 9.254, 6.198], [3.869, 7.798, 8.566], [1.657, 8.867, 6.087], [5.261, 3.991, 6.201], [5.079, 1.946, 14.493], [8.211, 5.684, 10.682], [0.538, 7.673, 13.233], [4.216, 2.88, 5.576], [2.24, 9.708, 13.315], [3.749, 2.172, 13.684], [7.612, 5.683, 12.215], [3.714, 3.318, 10.13], [1.594, 2.156, 5.97], [10.28, 0.24, 6.323], [2.362, 7.375, 8.994], [4.708, 7.541, 9.938], [10.112, 10.111, 12.904], [8.092, 7.309, 8.511], [8.424, 1.567, 9.594], [0.787, 10.078, 15.387], [6.976, 2.125, 11.609], [3.715, 9.208, 7.768], [7.988, 2.777, 12.721], [6.172, 6.398, 12.018], [5.203, 6.975, 6.127], [7.34, 4.247, 12.9], [8.313, 3.641, 8.095], [6.676, 10.348, 10.252], [6.938, 9.308, 11.434], [0.012, 2.103, 8.121], [10.295, 7.151, 9.904], [4.516, 6.73, 7.567], [3.172, 1.799, 6.247], [5.078, 5.465, 5.501], [3.427, 1.845, 7.858], [9.528, 2.987, 12.276], [0.419, 5.274, 11.907], [3.462, 0.288, 5.691], [4.916, 3.97, 7.813], [2.416, 1.595, 14.408], [3.478, 3.63, 12.939], [9.313, 2.744, 8.989], [-0.058, 6.143, 13.203], [0.502, 9.185, 8.429], [7.383, 5.007, 17.954], [3.525, 5.093, 21.659], [1.049, 3.338, 23.417], [3.858, 6.843, 23.471], [9.108, 3.336, 23.471], [1.049, 6.84, 23.418], [8.805, 6.342, 13.127], [8.57, 6.757, 18.064], [2.415, 10.34, 21.944], [6.298, 10.342, 23.415], [5.003, 8.589, 23.045], [-0.249, 5.085, 23.046], [3.525, 1.591, 21.66], [0.998, 8.591, 21.458], [-0.25, 8.587, 23.045], [3.058, 6.877, 15.773], [7.426, 1.546, 17.814], [-0.246, 1.586, 23.047], [7.666, 10.339, 21.944], [8.744, 8.965, 15.165], [7.211, 6.749, 16.202], [8.778, 1.588, 21.659], [0.913, 1.613, 19.327], [6.248, 8.586, 21.458], [-0.345, 10.317, 19.767], [1.049, 10.338, 23.417], [-0.453, 8.997, 17.633], [6.299, 6.842, 23.418], [4.88, 10.319, 19.352], [-0.366, 3.295, 19.532], [5.915, 5.013, 19.374], [4.813, 6.848, 19.422], [4.881, 3.308, 19.347], [0.871, 8.63, 19.376], [0.824, 5.062, 19.398], [2.414, 6.842, 21.944], [5.0, 1.589, 23.046], [3.857, 10.339, 23.471], [6.296, 3.338, 23.416], [3.406, 10.382, 17.871], [6.424, 8.618, 16.012], [9.108, 6.837, 23.469], [0.998, 5.09, 21.461], [4.958, 8.48, 17.427], [7.664, 3.336, 21.945], [7.665, 6.837, 21.944], [3.855, 3.343, 23.472], [2.198, 10.318, 19.777], [2.092, 3.413, 19.81], [7.511, 8.729, 17.893], [8.775, 5.085, 21.66], [6.835, 3.393, 16.056], [2.415, 3.342, 21.944], [6.248, 1.589, 21.46], [7.37, 10.371, 19.859], [5.0, 5.091, 23.047], [8.815, 3.241, 18.006], [6.245, 5.091, 21.461], [7.372, 6.871, 19.751], [0.998, 1.592, 21.459], [8.776, 8.588, 21.657], [5.978, 8.562, 19.347], [2.287, 1.51, 17.861], [2.157, 6.766, 19.718], [5.996, 1.647, 19.33], [1.855, 5.202, 17.564], [3.526, 8.591, 21.657], [9.108, 10.337, 23.47], [8.746, 10.443, 18.387], [9.807, 5.122, 17.996], [3.347, 6.808, 17.845], [-0.402, 7.042, 19.411], [4.103, 6.742, 14.349], [6.158, 1.678, 16.03], [10.066, 6.816, 16.273], [5.278, 8.087, 14.52], [0.561, 5.345, 14.44], [3.863, 10.006, 12.254], [-0.569, 1.478, 17.851], [0.36, 5.032, 16.26], [-0.168, 8.571, 15.907], [3.395, 10.121, 15.808], [6.203, 5.119, 16.217], [5.186, 5.345, 14.729], [4.955, 1.389, 17.338], [4.84, 5.278, 17.452], [2.27, 8.58, 17.86], [7.406, 3.27, 19.788], [8.603, 10.491, 14.002], [8.152, 1.793, 13.99], [3.276, 3.167, 18.301], [9.899, 3.576, 16.2], [6.964, 10.556, 15.54]]}, "run_times": ["melt and quench of 2 cells with the learned potential PET-MAD, 64 runs (165 atoms): 2,270 to 5,485 s each on 4 vCPUs (AMD EPYC, Intel Xeon).", "r²SCAN relaxation, 128 runs (165 atoms): 124 to 843 s each on 16 vCPUs (AMD EPYC, Intel Xeon).", "HSE06 single point, 4 runs (165 atoms): 485 to 1,230 s each on 16 vCPUs (AMD EPYC, Intel Xeon)."]}